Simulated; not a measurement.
{"material": "amorphous Al₆₁Nb₃₉ oxide", "family": "amorphous high-κ oxides", "design": {"base": "Al", "second": "Nb", "second_percent": 39, "third": null, "third_percent": 0, "fourth": null, "fourth_percent": 0, "nitrogen": 0}, "nominal_atomic_percent": {"Al": 21.11, "Nb": 13.49, "O": 65.4}, "method": "One cell of this glass, which learned potentials quenched from the melt and DFT then relaxed. One cell's values scatter about the glass's. Springs kept the hot anions from pairing. So fast a quench leaves more disorder than a real glass has, and the composition may really crystallise or unmix. VASP then calculated the cells in r²SCAN+rVV10 at one k-point, without spin. A cell counts as relaxed if no force is over 0.15 eV/Å. A learned potential proposes how the ions follow a strain or a field, and directions in which it slides are pinned. That can leave one cell's modulus a fifth too high. The moduli are Voigt's averages, an upper bound. Neighbours are counted within 1.32 times the cation's usual distance to its three nearest anions, and their means are over the cations. The mean bond length averages each kind of bond's median. The formation energy is from the elements' crystals and molecules, whose runs had their own cutoff and k-meshes, with no correction. The electrons' responses are plain r²SCAN's. The spectrum is of independent electrons on a finer mesh, with the empty bands raised by HSE06's shift. Tauc's line is fitted where α is 30,000 to 200,000 per cm, and no gap is given where it ends well below the cells' lowest transitions. The index is at 633 nm, from ε∞ in a finite field, with that spectrum's dispersion.", "check_against_measurements": {"summary": "Against measurements on dense films and bulk glasses of oxides and oxynitrides, this method's mean error, and its root-mean-square error in a change, were: density 1% low and 5% (45 cases); Young's modulus 18% low and 21% (29 cases); index 1% high and 3% (34 cases); dielectric constant κ 3% low and 37% (76 cases); Tauc gap 13% low and 23% (31 cases, and 1 with no value). Over amorphous materials of all sorts, they were 1% high and 2% for 50 bond lengths, and 1% high and 13% for 53 coordination numbers. No formation energy or thermal conductivity was compared.", "properties": {"density": {"bar": "met", "least_change_taken_as_resolved": "12%"}, "Young's modulus": {"bar": "missed, with an error in a change of 21% (23% among films), against a bar of 11% and 64% for predicting no change", "least_change_taken_as_resolved": "26%"}, "refractive index": {"bar": "missed, with an error in a change of 4.1% among films, against a bar of 3.5% and 19% for predicting no change", "least_change_taken_as_resolved": "7%"}, "dielectric constant κ": {"bar": "missed, with an error in a change of 37% (45% among films), against a bar of 15% and 90% for predicting no change", "least_change_taken_as_resolved": "57%"}, "Tauc gap": {"bar": "missed, with an error in a change of 23%, against a bar of 9% and 39% for predicting no change", "least_change_taken_as_resolved": "26%"}, "mean bond length": {"bar": "missed, with an error in a change of 2.7% among films, against a bar of 2% and 22% for predicting no change", "least_change_taken_as_resolved": "4%"}, "mean coordination number": {"bar": "missed, with an error in a change of 13% (15% among films), against a bar of 10% and 69% for predicting no change", "least_change_taken_as_resolved": "17%"}}}, "atoms_in_the_cell": {"Al": 20, "Nb": 14, "O": 65}, "density_g_per_cm3": 3.921, "youngs_modulus_gpa": 107.33, "mean_coordination": 4.971, "mean_bond_length_angstrom": 1.866, "formation_energy_ev_per_atom": -3.027, "static_dielectric_constant": 13.469, "refractive_index": 1.939, "tauc_gap_ev": 4.163, "bulk_modulus_gpa": 78.906, "shear_modulus_gpa": 42.147, "electronic_dielectric_constant": 3.618, "hse06_gap_between_levels_at_gamma_ev": 3.889, "failures": [], "structure_from_the_learned_potential": {"cubic_cell_side_angstrom": 10.688, "positions_angstrom": {"Al": [[10.571, 8.104, 3.76], [6.744, 4.152, 5.275], [1.709, 6.999, 1.585], [8.072, 2.971, 7.818], [2.018, 6.352, 4.864], [0.473, 7.777, 9.723], [7.783, 6.496, 3.808], [9.508, 5.163, 6.246], [9.964, 4.761, 9.42], [1.321, 0.257, 3.419], [2.137, 5.003, 10.399], [0.006, 7.59, 6.586], [6.069, 9.063, 4.12], [5.027, 6.8, 5.499], [9.88, 2.874, 3.924], [6.111, 1.185, 9.593], [2.686, 7.472, 7.363], [1.875, 10.261, 8.726], [7.125, 0.377, 1.649], [3.242, 8.835, 4.769]], "Nb": [[5.108, 2.081, 3.697], [3.55, 3.998, 6.414], [10.473, 10.234, 0.917], [9.222, 10.485, 4.726], [4.573, 9.169, 1.008], [3.108, 1.687, 0.256], [5.074, 9.089, 8.164], [9.144, 6.645, 1.152], [2.278, 3.87, 2.657], [0.397, 1.918, 6.614], [7.695, 3.874, 1.538], [5.502, 4.405, 9.592], [7.969, 7.214, 8.747], [9.335, 0.065, 8.5]], "O": [[4.507, 7.381, 7.133], [9.092, 0.308, 6.48], [2.715, 5.68, 6.673], [9.463, 8.91, 8.789], [4.74, 2.284, 10.299], [1.96, 8.06, 5.811], [8.885, 3.881, 2.94], [4.331, 2.36, 5.313], [7.652, 0.507, 8.874], [8.974, 1.378, 3.79], [3.661, 2.47, 2.532], [10.113, 3.426, 5.615], [0.697, 3.066, 3.019], [7.661, 9.677, 4.411], [1.71, 6.755, 10.489], [9.124, 6.861, 7.14], [2.598, 5.423, 1.689], [7.416, 2.085, 1.295], [7.278, 2.931, 6.305], [6.621, 5.78, 8.831], [7.556, 5.884, 2.146], [9.017, 4.511, 7.92], [2.57, 4.612, 4.362], [9.692, 2.145, 7.989], [10.15, 8.734, 5.365], [10.634, 9.8, 3.2], [1.123, 0.696, 1.686], [10.07, 0.689, 10.168], [3.68, 7.094, 4.411], [8.705, 10.311, 1.508], [1.019, 7.505, 8.039], [2.188, 3.289, 0.622], [6.292, 3.505, 3.612], [0.601, 1.081, 4.884], [8.801, 4.522, 0.148], [0.257, 6.089, 5.575], [4.856, 9.305, 5.346], [2.762, 10.2, 3.864], [4.488, 3.658, 7.863], [0.909, 4.372, 9.347], [8.085, 5.309, 5.096], [3.052, 9.166, 8.033], [9.104, 7.429, 3.121], [5.783, 8.867, 2.374], [10.483, 8.223, 0.963], [3.134, 8.167, 1.497], [3.629, 0.104, 1.147], [10.681, 5.796, 1.535], [1.097, 9.455, 10.061], [5.168, 0.211, 8.361], [3.816, 5.085, 9.819], [5.234, 5.022, 5.65], [1.306, 7.207, 3.348], [6.89, 8.507, 7.884], [9.794, 6.524, 9.732], [5.97, 4.416, 0.685], [7.802, 7.575, 10.569], [2.458, 1.078, 9.383], [1.975, 2.826, 6.775], [6.062, 0.579, 3.171], [6.084, 10.687, 0.302], [4.92, 8.47, 9.909], [6.818, 2.866, 9.091], [6.435, 7.327, 4.543], [0.7, 0.229, 7.592]]}}, "structure_relaxed_by_dft": {"cubic_cell_side_angstrom": 10.684, "positions_angstrom": {"Al": [[10.569, 8.331, 3.466], [6.761, 4.205, 5.274], [1.747, 7.144, 1.554], [8.038, 3.039, 7.839], [1.974, 6.405, 4.787], [0.407, 7.728, 9.586], [7.79, 6.532, 3.824], [9.551, 5.194, 6.236], [9.973, 4.702, 9.433], [1.239, 0.591, 3.426], [2.071, 4.987, 10.444], [0.049, 7.632, 6.446], [6.058, 9.127, 4.053], [4.987, 6.85, 5.407], [9.942, 2.806, 4.043], [6.065, 1.193, 9.608], [2.696, 7.493, 7.302], [1.845, 10.193, 8.765], [7.135, 0.314, 1.666], [3.167, 8.928, 4.692]], "Nb": [[5.242, 2.145, 3.612], [3.581, 4.035, 6.375], [10.53, 10.268, 0.91], [9.173, 10.476, 4.867], [4.642, 9.208, 0.974], [3.062, 1.651, 0.317], [5.089, 9.09, 8.135], [9.087, 6.841, 1.214], [2.242, 3.793, 2.653], [0.433, 1.958, 6.756], [7.893, 3.801, 1.504], [5.483, 4.352, 9.667], [7.961, 7.092, 8.703], [9.279, 0.01, 8.592]], "O": [[4.522, 7.436, 7.052], [8.861, 0.001, 6.667], [2.743, 5.718, 6.617], [9.504, 8.851, 8.989], [4.696, 2.299, 10.324], [1.948, 8.097, 5.773], [9.195, 3.753, 2.823], [4.397, 2.46, 5.182], [7.647, 0.452, 9.117], [8.868, 1.431, 4.031], [3.785, 2.661, 2.449], [10.177, 3.465, 5.682], [0.918, 2.525, 3.299], [7.678, 9.651, 4.334], [1.61, 6.747, 10.49], [9.151, 6.942, 7.093], [2.346, 5.403, 1.708], [7.326, 2.051, 1.444], [7.247, 2.991, 6.329], [6.612, 5.704, 8.785], [7.675, 5.806, 2.188], [9.022, 4.57, 7.903], [2.455, 4.662, 4.288], [9.571, 2.094, 7.97], [10.22, 8.764, 5.193], [10.553, 10.103, 3.152], [1.252, 0.691, 1.555], [10.164, 0.736, 10.176], [3.628, 7.152, 4.336], [8.692, 10.241, 1.388], [1.01, 7.524, 7.952], [2.036, 3.234, 0.68], [6.451, 3.542, 3.609], [0.439, 0.982, 5.162], [8.84, 4.018, 10.622], [0.285, 6.082, 5.552], [4.802, 9.343, 5.233], [2.577, 10.333, 3.91], [4.477, 3.735, 7.847], [0.936, 4.359, 9.281], [8.133, 5.328, 5.076], [3.053, 9.149, 8.047], [9.027, 7.56, 3.139], [5.87, 8.835, 2.301], [10.648, 8.231, 1.326], [3.19, 8.2, 1.473], [3.705, 0.153, 1.255], [10.343, 5.625, 1.397], [1.066, 9.36, 10.104], [5.201, 0.216, 8.326], [3.794, 5.014, 9.979], [5.23, 5.075, 5.57], [1.257, 7.262, 3.301], [6.907, 8.463, 7.933], [9.748, 6.475, 9.741], [6.127, 4.423, 0.687], [7.729, 7.472, 10.558], [2.511, 0.963, 9.439], [2.055, 2.822, 6.762], [6.033, 0.506, 3.199], [6.036, 0.005, 0.328], [4.925, 8.482, 9.886], [6.754, 2.827, 9.06], [6.415, 7.361, 4.5], [0.648, 0.232, 7.705]]}}, "run_times": ["melt and quench on the learned potential PET-MAD-S 1.6 (with VASP's single points, to correct its pressure), 6 runs (98 to 104 atoms): 7,409 to 9,032 s each on 4 vCPUs (AMD EPYC).", "r²SCAN+rVV10 relaxation in VASP, 6 runs (98 to 104 atoms): 248 to 656 s each on 16 vCPUs (AMD EPYC, Intel Xeon).", "r²SCAN response to a field in VASP, 4 runs (98 to 99 atoms): 1,070 to 2,228 s each on 16 vCPUs (AMD EPYC, Intel Xeon).", "r²SCAN+rVV10 force constants in VASP, 4 runs (98 to 99 atoms): 491 to 949 s each on 16 vCPUs (AMD EPYC, Intel Xeon).", "r²SCAN+rVV10 elastic constants in VASP, 6 runs (98 to 104 atoms): 669 to 1,033 s each on 16 vCPUs (AMD EPYC, Intel Xeon).", "HSE06 levels in VASP, 4 runs (98 to 99 atoms): 130 to 187 s each on 16 vCPUs (AMD EPYC, Intel Xeon).", "r²SCAN optical spectrum in VASP, 4 runs (98 to 99 atoms): 419 to 982 s each on 16 vCPUs (AMD EPYC, Intel Xeon)."]}